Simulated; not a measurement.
{"formula": "MgFe2O5", "space_group": "Cmcm", "property": "orbital make-up of the electronic states", "method": {"name": "r²SCAN+U (U = 2.5 eV on Fe), with Löwdin's projections of the states", "program": "our DFT code", "known_error": "In our tests on eleven compounds of Cr to Ni, VASP's U, which acts on other orbitals than our DFT code's, gave the d states 1 to 9 points more of the valence edge, in one made the lowest empty state another band's, and moved the d states' centre up by up to 0.4 eV and the anion's p down by up to 0.6 in the five where those were compared, while another choice of orbitals often changes a share by 10 to 60% of itself."}, "notes": ["Our DFT code projects the states on free atoms' orbitals, made orthogonal by Löwdin's method, and our own script averages over energy, so counts and shares are approximate.", "A shell's centre is the mean energy of the middle 80% of its filled states, over all its element's atoms, and its marks are the means around their 10% and 90% points. Its count includes its share of the bonds, so a formally empty shell has one too.", "What a shell has below the lowest energy that is counted, as in the 2s bands of N, O and F, is left out, so its count can be short.", "Energies are from the valence-band top, and states are counted down to −12 eV. A shell may have gaps between its marks, so its centre is a mean and needn't be a level. Weight in a distant band can pull a mark far out, and the centre too.", "The U lowers the filled states of the shell that it acts on and raises the empty ones, so these figures depend on its size.", "The shares of the highest filled and the lowest empty state are means over any states that are degenerate with them. Those within 0.3 eV can differ, since a flatter band nearby can outweigh that state.", "The rest of the states lies in shells that aren't named, such as most elements' outer s, or in no orbital, as between the atoms. Most metals' empty p shells aren't projected on, so their neighbours' counts and shares take in part of that weight.", "The remaining notes are on the crystal's structure and ground state.", "In our tests on oxides, the gap in r²SCAN with a U missed measured ones by 0.5 eV on average, and was about as often too wide as too narrow.", "r²SCAN+U can choose the wrong magnetic order, or give one to a crystal that really has none."], "caution": "The crystal's structure or ground state is in some doubt; see the notes after the results.", "structure": {"cell": {"a": 3.943, "b": 9.425, "c": 9.483}, "sites": [["Mg", "4c", 0, 0.2088, 0.25], ["Fe", "8f", 0, 0.1389, 0.5582], ["O", "4c", 0, 0.7818, 0.25], ["O", "8f", 0, 0.0446, 0.1146], ["O", "8f", 0, 0.3095, 0.0537]], "relaxed_in": "r²SCAN+U (U = 2.5 eV on Fe)", "starting_structure": "a calculated one from the Alexandria database"}, "values": {"filled_shells": {"Fe 3d": {"electrons_per_atom": 5.6, "centre_eV": -5.79, "lower_mark_eV": -7.4, "upper_mark_eV": -2.1}, "O 2p": {"electrons_per_atom": 5.0, "centre_eV": -3.15, "lower_mark_eV": -6.1, "upper_mark_eV": -1.3}}, "shares_within_0.3_eV_of_the_valence_band_top_percent": {"O 2p": 72, "Fe 3d": 25, "the rest": 3}, "shares_within_0.3_eV_of_the_conduction_band_bottom_percent": {"O 2p": 57, "Fe 3d": 37, "the rest": 5}, "shares_of_the_highest_filled_state_percent": {"O 2p": 74, "Fe 3d": 23, "the rest": 3}, "shares_of_the_lowest_empty_state_percent": {"O 2p": 52, "Fe 3d": 42, "the rest": 6}}, "ground_state": {"method": "r²SCAN+U", "program": "our DFT code", "energy_above_hull_meV_per_atom": 156, "magnetic_order": "antiferromagnetic"}, "notes_on_the_results": {"notes": ["The remaining notes are on the crystal's structure and ground state.", "In its magnetic order, a distortion shifts atoms by up to 0.01 Å, which is averaged out in the structure that is given.", "The electrons with a U may settle in several states, and this is the lowest that a search found in this cell."]}, "run_times": {"this_property": ["Our DFT code, r²SCAN+U single point with density of states (32 atoms, 72 k-points, 528-point k-mesh for the density of states, spin-polarised): 97 s on 16 vCPUs (AMD EPYC)."]}}